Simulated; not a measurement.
{"formula": "Sc2RuAl", "space_group": "Fm-3m", "property": "Bader charges", "method": {"name": "r²SCAN, with Bader's analysis of the density", "program": "our DFT code", "known_error": "In our tests on over 100 crystals, our DFT code's and VASP's mean charges of an element differed by 0.01 e in the median, and by about 0.3 e at most, in perchlorates, where our DFT code's match a calculation with all the electrons."}, "notes": ["A Bader charge is not an oxidation state: in a salt it's usually smaller, and in an alloy it also counts how the atoms share the space.", "Our own script averages the atoms' charges, and gives any maximum of the density on a bond between two like atoms of a non-metal or metalloid to those atoms.", "Electrons between the atoms, as in an electride, count as an atom's unless the density has a maximum there."], "values": {"mean_charges_e": {"Sc": 1.46, "Ru": -2.11, "Al": -0.81}, "mean_basin_volumes_Å3": {"Sc": 10.9, "Ru": 27.8, "Al": 21.1}}, "structure": {"cell": {"a": 6.567}, "sites": [["Sc", "8c", 0.25, 0.25, 0.25], ["Ru", "4a", 0, 0, 0], ["Al", "4b", 0.5, 0.5, 0.5]], "relaxed_in": "r²SCAN", "starting_structure": "a calculated one from the Open Quantum Materials Database"}, "ground_state": {"method": "r²SCAN", "program": "our DFT code", "energy_above_hull_meV_per_atom": 64, "magnetic_order": "none"}, "notes_on_the_results": {"notes": ["The remaining notes are on the crystal's structure and ground state.", "The crystal lies 64 meV per atom above another structure of this formula, one built by analogy with a form of Sc₂RuIn, in space group P4/mmm."]}, "run_times": {"this_property": ["Our DFT code, r²SCAN single point with Bader charges (4 atoms, 14×14×14 k-mesh): 11 s on 4 vCPUs (Intel Xeon)."]}}